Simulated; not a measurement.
{"defect": "H in place of O", "place": "1.0 Å from the electrode's outer plane at interface 1", "stack": "amorphous HfO₂ between Ru(0001) electrodes", "series": ["H in place of O, in a stack of amorphous HfO₂ between Ru(0001) electrodes, by its depth", "Impurities in place of O at interface 1, in a stack of amorphous HfO₂ between Ru(0001) electrodes, by the element", "H in place of O at the interface, for amorphous HfO₂ between electrodes, by the electrode"], "model": "The clean cell has 204 atoms and an area of 95 Å², with sides of 9.8 and 9.8 Å. It repeats the electrode and the oxide with no vacuum, so it's a shorted capacitor with two interfaces, whose outer planes of metal are 19.0 Å apart. The electrode is 5 atomic planes of hcp Ru(0001). It has r²SCAN's lattice. The oxide has its exact formula, with no further oxygen for the electrode. So thin a glass lies partly in layers along the electrodes. The learned potential PET-MAD melted the oxide and cooled it over 19 ps to its bulk's density, with springs that kept the electrode whole and the layers from mixing. r²SCAN took the lowest of 2 such stacks, tried 14 local disturbances on it (none of the last round lowered it by over 0.06 eV), and relaxed its atoms and period. It is one model, and a real interface has many structures. A barrier comes from a straight line through the oxide's inner potentials, extended towards the metal, though in a glass they can bend. ", "method": "Plane-wave PAW DFT, with waves that fade out about a cutoff of 510 eV and end at 561, a shifted 2×2×1 k-mesh and 0.2 eV of Gaussian smearing, extrapolated to none. The meta-GGA r²SCAN relaxed all the atoms. The screened hybrid HSE06, the meta-GGA LAK and the GGA PBEsol are single points on its structures. Each functional's last run had a search for lower electronic states, and a free spin unless a note says otherwise. A hybrid gives the oxide the widest gap of these, and is the least suited to the metal. The learned potential PET-MAD relaxed 28 starts at this site. r²SCAN relaxed 3 of the resulting forms. Before r²SCAN's lowest form was chosen, another learned potential relaxed 64 distortions of the best so far, and r²SCAN relaxed 3 of the new forms that it gave. The lattice is the clean stack's. Every formation energy includes r²SCAN's step to a 4×4×1 mesh, which is −0.01 eV. The oxide's band edges are its bulk's in the same functional, lined up by the potential at its inner atoms. A glass's lie in the tails of its bands. The cell is neutral, so any charge on the defect comes from the electrodes, whose Fermi level sets it. Every value is for this cell's 10.5 × 10¹³ defects per cm², with no correction to a lone defect. Inside the oxide that density favours smaller charges, lowers a positive defect's levels and raises a negative one's. No value has vibrations or temperature.", "known_errors": "Against 10 measured barriers for electrons, in stacks with stoichiometric interfaces, HSE06 was 1.34 eV off on average (42% of their size), mostly too low. That failed our check, as it did no better between like cases than predicting no change. Against 8 measured barriers for electrons, in stacks with oxidised interfaces, HSE06 was 0.80 eV off on average (25% of their size), mostly too low. That failed our check, as it did no better between like cases than predicting no change. A defect's shift of the barrier had the measured sign in 9 of 9 cases in HSE06, as a median over sites, though 7 of those medians were under 0.1 eV. No formation energy or size of a shift was checked. Where this model's barriers differ from a real gate's, a defect inside the oxide can take another charge there, and its energy differs by about its charge times that. In r²SCAN, doubling the cell's area (at one k-point) lowered the formation energies of charged defects inside the oxide by 0.07 to 0.21 eV in HfO₂ (four cases, averaging 3.5% of their mean size) and by 0.4 to 0.5 eV in SiO₂ (three, 23%). It moved two in amorphous Al₂O₃ by −0.1 and +0.7 eV, the second of which had rebuilt the small cell's glass, and two at an interface by up to 0.06 eV. A harder search, from other random starts, agreed within 0.02 eV in 22 of 23 sampled cases, and lowered one O vacancy in a glass by 1.4 eV (23%). Both used only PET-MAD. Further starts from another learned potential lowered 5 of 50 cases by over 0.1 eV, by a median of 0.4 eV (19%) and up to 4.8, and the method says whether this case had those. No search annealed, so a lower form can still be missed, above all in a glass.", "notes": ["With a free spin HSE06 makes a false magnet of this electrode (0.26 μB on its average atom), so its values here have no spin."], "conventions": "A formation energy exchanges atoms with H₂ molecules and O₂ molecules. Edges and peaks count from the Fermi level, and the near atoms' places from the defect, with z rising through the oxide from interface 1 to 2. The barrier runs from the Fermi level to the oxide's conduction edge. The bands' shift fades towards a far electrode because the two are shorted. The barrier's shift follows that of the bands back to the nearer interface, and a positive one raises the electrode's effective work function. A peak is one in the density of Kohn–Sham states on the oxide's atoms near the defect, between −5 and +2.8 eV, and isn't a charge transition level. An orbital of both spins that lay wholly on those atoms would count as two states.", "the_site_in_the_clean_stack_in_r²SCAN": [{"atom": "O120", "bonds_angstrom": ["Hf 2.15", "Ru 2.17", "Hf 2.20", "Hf 2.20"], "bader_charge": -1.32}], "electron_barrier_of_the_clean_interface_eV": {"HSE06": 2.34, "LAK": 1.93, "r²SCAN": 1.87, "PBEsol": 1.6}, "agreement_of_the_functionals": {"formation_energy": "the same sign in all, with a spread of 0.29 eV, or 9% of its mean size", "shift_of_the_barrier": "the same sign in all, with a spread of 0.04 eV, or 21% of its mean size"}, "relaxed_structure": {"r²SCAN": {"bonds_angstrom": {"H205": {"Ru64": 1.83, "Ru67": 1.86, "Ru68": 2.07, "Hf167": 2.31}}, "new_bonds_between_host_atoms_angstrom": {"Hf77–O158": 2.23, "Hf108–O114": 2.35, "O165–Hf182": 2.16}, "broken_bonds_angstrom": {"Ru68–O114": 3.41, "Ru69–O122": 3.01, "Ru71–O183": 3.26, "Hf93–O158": 2.9, "Hf98–O111": 3.33, "Hf182–O200": 3.18}, "largest_move_of_a_host_atom_angstrom": {"within 5 Å": 1.2, "beyond": 0.82}, "near_atoms_angstrom": {"H205": [0.0, 0.0, 0.0], "Ru64": [1.38, -0.49, -1.09], "Ru67": [-0.55, 1.46, -1.02], "Ru68": [-1.34, -1.22, -0.99], "Hf167": [1.44, -0.73, 1.64], "O165": [-0.48, -0.69, 2.37], "Hf182": [-2.2, 0.36, 1.6], "O86": [2.07, 1.64, 1.39], "O183": [-2.37, -1.62, 0.97], "O114": [0.79, -2.72, 1.2], "Ru63": [2.11, 2.05, -0.95], "O111": [-1.15, 2.14, 2.07], "Ru65": [0.63, -3.1, -0.94], "Hf103": [0.57, 3.01, 1.47], "Ru50": [0.97, 1.01, -3.13], "Ru71": [-3.16, 0.78, -1.1], "Ru51": [0.22, -1.62, -3.09]}}}, "other_minima_without_the_electronic_search": {"r²SCAN": [{"eV_higher": 0.08, "bonded_to": "two Hf and one Ru"}, {"eV_higher": 0.15, "bonded_to": "three Ru and one Hf"}, {"eV_higher": 0.4, "bonded_to": "three Ru and one Hf"}, {"eV_higher": 1.2, "bonded_to": "one O"}]}, "electrons": {"HSE06": {"oxide_edges_nearest_the_defect_in_the_clean_stack_eV": {"valence": -3.22, "conduction": 2.34}, "those_edges_as_the_layer_of_defects_shifts_them_eV": {"valence": -3.4, "conduction": 2.15}, "peaks_that_it_adds_in_that_gap": "none found", "bader_electrons_gained_by_the_electrode": 0.67, "bader_charges": {"H205": -0.35, "Ru64": -0.26, "Ru67": -0.15, "Ru68": 0.12, "Hf167": 2.54}, "their_changes_from_the_clean_stack": {"Ru64": -0.02, "Ru67": -0.25, "Ru68": -0.05, "Hf167": -0.1}, "shift_of_the_oxide's_bands_eV_by_distance_from_that_interface": {"4 Å": -0.19, "7 Å": -0.15, "10 Å": -0.1, "13 Å": -0.07, "15 Å": -0.04}}, "LAK": {"oxide_edges_nearest_the_defect_in_the_clean_stack_eV": {"valence": -2.66, "conduction": 1.93}, "those_edges_as_the_layer_of_defects_shifts_them_eV": {"valence": -2.84, "conduction": 1.74}, "peaks_that_it_adds_in_that_gap": "none found", "bader_electrons_gained_by_the_electrode": 0.62, "bader_charges": {"H205": -0.43, "Ru64": -0.24, "Ru67": -0.11, "Ru68": 0.13, "Hf167": 2.55}, "their_changes_from_the_clean_stack": {"Ru64": 0.0, "Ru67": -0.23, "Ru68": -0.03, "Hf167": -0.09}, "spin_on_the_near_atoms_muB": 0.28, "shift_of_the_oxide's_bands_eV_by_distance_from_that_interface": {"4 Å": -0.19, "7 Å": -0.15, "10 Å": -0.09, "13 Å": -0.07, "15 Å": -0.04}}, "r²SCAN": {"oxide_edges_nearest_the_defect_in_the_clean_stack_eV": {"valence": -2.58, "conduction": 1.87}, "those_edges_as_the_layer_of_defects_shifts_them_eV": {"valence": -2.75, "conduction": 1.7}, "peaks_that_it_adds_in_that_gap": "none found", "bader_electrons_gained_by_the_electrode": 0.64, "bader_charges": {"H205": -0.38, "Ru64": -0.24, "Ru67": -0.13, "Ru68": 0.13, "Hf167": 2.49}, "their_changes_from_the_clean_stack": {"Ru64": 0.0, "Ru67": -0.24, "Ru68": -0.05, "Hf167": -0.1}, "spin_on_the_near_atoms_muB": 0.0, "shift_of_the_oxide's_bands_eV_by_distance_from_that_interface": {"4 Å": -0.17, "7 Å": -0.14, "10 Å": -0.08, "13 Å": -0.06, "15 Å": -0.03}}, "PBEsol": {"oxide_edges_nearest_the_defect_in_the_clean_stack_eV": {"valence": -2.29, "conduction": 1.6}, "those_edges_as_the_layer_of_defects_shifts_them_eV": {"valence": -2.44, "conduction": 1.45}, "peaks_that_it_adds_in_that_gap": "none found", "bader_electrons_gained_by_the_electrode": 0.62, "bader_charges": {"H205": -0.32, "Ru64": -0.23, "Ru67": -0.14, "Ru68": 0.11, "Hf167": 2.37}, "their_changes_from_the_clean_stack": {"Ru64": -0.02, "Ru67": -0.24, "Ru68": -0.06, "Hf167": -0.1}, "spin_on_the_near_atoms_muB": 0.0, "shift_of_the_oxide's_bands_eV_by_distance_from_that_interface": {"4 Å": -0.15, "7 Å": -0.12, "10 Å": -0.07, "13 Å": -0.05, "15 Å": -0.03}}}, "run_times": ["search of the defect's forms with the learned potential PET-MAD (204 atoms): 577 s on 16 vCPUs (AMD EPYC).", "relaxation with r²SCAN, 8 runs (204 atoms): 102 to 753 s each on 16 vCPUs (AMD EPYC, Intel Xeon).", "single point with r²SCAN, 4 runs (204 atoms): 441 to 1,410 s each on 16 vCPUs (AMD EPYC, Intel Xeon).", "relaxations with a learned potential, and not DFT (204 atoms): 11 s on one shared H100.", "single point with HSE06, 3 runs (204 atoms): 66 to 1,235 s each on one H200.", "single point with LAK, 2 runs (204 atoms): 4,733 to 6,884 s each on 16 vCPUs (AMD EPYC).", "single point with PBEsol, 2 runs (204 atoms): 479 to 892 s each on 16 vCPUs (AMD EPYC, Intel Xeon)."]}